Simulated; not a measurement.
{"material": "amorphous SnO₂", "defect": "Cu in place of Sn", "method": "These results are calculated by density functional theory, in the hybrid HSE06 unless a key names another functional. The film is modelled by 6 periodic cells, with no surface, which were chosen from 8 for a low energy and a wide gap. First the learned potential PET-MAD-S 1.6 quenched them from the melt at about 60 K/ps, with springs to keep hot anions from pairing. r²SCAN then aged each by keeping whichever of over 100 local disturbances lowered it, and r²SCAN+rVV10 relaxed it to zero stress. Plain r²SCAN then relaxed its atoms once more. Each site is a random Sn atom of a cell. The film only relaxes about the defect, and isn't melted or annealed with it, so an impurity that was there during growth may be bonded otherwise. Our plane-wave PAW DFT code relaxed each charge at fixed volume and spin, first in r²SCAN (500 eV) from distorted starts and from the neighbouring charges' structures, and then in HSE06 (450 eV) from the best of those, at the k-point (¼, ¼, ¼), with Γ too for the band edges. Spin–orbit coupling and zero-point motion are left out. Charged cells have Kumagai and Oba's correction, and vertical levels that of Gake et al., both in our own code, with the film's dielectric constants from perturbation theory in r²SCAN, at Γ in one to three of its cells. A carrier that is trapped away from the defect gets a point charge of its own, even in a neutral cell. Where such a neutral has one pair and no spin, the defect's point charge is shifted by the dipole of the ions' moves. With a distant carrier the correction is rough, and can be off by more than the error stated below.", "known_error": "In our tests, mostly on vacancies, H and main-group guests in oxides and nitrides, a site's thermodynamic level in HSE06 moved by 0.05 eV in VASP at the same structures (root mean square), by 0.2 in a cell four times as large, and by 0.2 with 60% more starts, which moved a mean of six sites by 0.1. Most hardly moved, and a few by 1 eV or more. Those starts moved HSE06's vertical levels by 0.4 eV, and formation energies in both HSE06 and r²SCAN by 0.2, apart from two sites in Si₃N₄. Where we compared them, HSE06's gaps of such cells lay from about 1.5 eV under measured ones (SiO₂ and AlN) to about 1 over (Nb₂O₅), so whether a level near an edge is in a real film's gap isn't settled.", "check_against_measurements": "In HSE06, eleven vertical levels in amorphous oxides were 0.9 eV from measured absorption, photoemission and detrapping energies (root mean square), which misses our bar of 0.6, though an absorption also has the attraction that these leave out. The error in a change was 1.2 eV, against 2.1 for predicting none. HSE06's thermodynamic levels in two silicate glasses failed against redox potentials in melts: under 80% of pairs were in order, and changes were worse than predicting none. A melt compensates each charge and these cells don't, and the errors follow the defect's charge, by about 1 eV for each unit.", "definitions": "A level is the Fermi level at which two relaxed charges are equal in energy, whatever barrier lies between them. A vertical level keeps the atoms of its first charge, and has no attraction between electron and hole. Each method's edges are its own highest filled and lowest empty levels of the same cell with nothing added. They can be tail states, and they and the film's own traps can lie on the miscoordinated atoms that a fast quench leaves. U is the level at which a charge gains an electron less that at which it loses one. It is given only at sites where every carrier is on or beside the defect, and the spin on the Cu changes in both steps with no bond between anions made or broken, so its mean needn't be the difference of the mean levels. A carrier counts as spread if under about half of it lies in a sphere of 15 atoms' volume. So small a cell can't hold a shallow, hydrogen-like state. A state with no unpaired electron is spin-restricted. Some vertical levels' final states were also tried with two unpaired electrons, of parallel or opposed spins, and the lowest that is on or beside the defect counts. Each method has its own state of each charge, which is the lowest that it found before any correction, except that one with a spread carrier has to be 0.7 eV lower to count, and one with a carrier trapped elsewhere 0.5 eV. Charges that weren't tried can be lower, as the film itself can trap further carriers. A bond is any contact within 0.45 Å of the covalent radii's sum that no third atom bridges at over 80°. But two cations, or two anions, that have two N or O neighbours in common count as bonded only if they share a filled orbital near the gap. Formation energies have the Fermi level at the method's own valence edge, and exchange atoms with fcc Cu and grey Sn. They leave out what the glass itself gained, where undoing the defect shows a gain. If the Cu held all the change, its formal valence would be the charge plus 4.", "charges_tried": ["0", "−1", "−2", "−3"], "sites": 6, "levels": [{"charges": "0/−1", "above_valence_edge_in_hse06_ev": null, "below_conduction_edge_in_hse06_ev": null, "above_valence_edge_by_site_in_hse06_ev": [null, null, null, 1.52, null, null], "above_valence_edge_in_r2scan_ev": null, "notes_on_hse06": ["At 5 of the 6 sites there is no value, as at charge 0 two holes may do better in the bond that they make in the cell with nothing added, which the search didn't settle.", "At 1 of the 6 sites the spin changes on the atoms beside the Cu, and hardly on the Cu itself."]}, {"charges": "−1/−2", "above_valence_edge_in_hse06_ev": {"mean": 1.6, "standard_deviation": 0.26, "sites": 6}, "below_conduction_edge_in_hse06_ev": {"mean": 0.71, "standard_deviation": 0.26, "sites": 6}, "above_valence_edge_by_site_in_hse06_ev": [1.57, 1.43, 1.75, 1.8, 1.19, 1.87], "above_valence_edge_in_r2scan_ev": {"mean": 1.29, "standard_deviation": 0.25, "sites": 6}, "notes_on_hse06": ["At 1 of the 6 sites the spin changes on the atoms beside the Cu, and hardly on the Cu itself."]}, {"charges": "−2/−3", "above_valence_edge_in_hse06_ev": {"mean": 3.94, "standard_deviation": 0.16, "sites": 3}, "below_conduction_edge_in_hse06_ev": {"mean": -1.66, "standard_deviation": 0.08, "sites": 3}, "above_valence_edge_by_site_in_hse06_ev": [null, 3.8, null, null, 3.9, 4.12], "above_valence_edge_in_r2scan_ev": {"mean": 2.84, "standard_deviation": 0.21, "sites": 5}, "notes_on_hse06": ["At 3 of the 6 sites there is no value, as a carrier is spread over the cell at charge −3.", "At 3 of the 6 sites it lies above the conduction edge, so charge −3 is at best metastable."]}, {"charges": "0/−2", "above_valence_edge_in_hse06_ev": null, "below_conduction_edge_in_hse06_ev": null, "above_valence_edge_by_site_in_hse06_ev": [null, null, null, 1.66, null, null], "above_valence_edge_in_r2scan_ev": null, "notes_on_hse06": ["At 5 of the 6 sites there is no value, as at charge 0 two holes may do better in the bond that they make in the cell with nothing added, which the search didn't settle."]}], "vertical_levels": [{"from_charge": "0", "to_charge": "−1", "above_valence_edge_in_hse06_ev": null, "below_conduction_edge_in_hse06_ev": null, "above_valence_edge_by_site_in_hse06_ev": [null, null, null, 2.81, null, null], "notes_on_hse06": ["At 5 of the 6 sites there is no value, as a carrier lay away from the defect, the orbital nearest the gap wasn't the defect's, the changed state wasn't found on it, a calculation failed, or a relaxed state is in doubt. Any mean leaves such sites out.", "At 1 of the 6 sites it lies within the conduction band."]}, {"from_charge": "−1", "to_charge": "0", "above_valence_edge_in_hse06_ev": {"mean": 0.27, "standard_deviation": 0.12, "sites": 3}, "below_conduction_edge_in_hse06_ev": {"mean": 2.06, "standard_deviation": 0.23, "sites": 3}, "above_valence_edge_by_site_in_hse06_ev": [0.26, null, 0.15, 0.39, null, null], "notes_on_hse06": ["At 3 of the 6 sites there is no value, as a carrier lay away from the defect, the orbital nearest the gap wasn't the defect's, the changed state wasn't found on it, a calculation failed, or a relaxed state is in doubt. Any mean leaves such sites out."]}, {"from_charge": "−1", "to_charge": "−2", "above_valence_edge_in_hse06_ev": {"mean": 2.85, "standard_deviation": 0.4, "sites": 5}, "below_conduction_edge_in_hse06_ev": {"mean": -0.52, "standard_deviation": 0.42, "sites": 5}, "above_valence_edge_by_site_in_hse06_ev": [3.0, 3.21, 2.63, null, 2.26, 3.16], "notes_on_hse06": ["At 4 of the 6 sites it lies within the conduction band.", "At 1 of the 6 sites there is no value, as a carrier lay away from the defect, the orbital nearest the gap wasn't the defect's, the changed state wasn't found on it, or a calculation failed. Any mean leaves such sites out."]}, {"from_charge": "−2", "to_charge": "−1", "above_valence_edge_in_hse06_ev": {"mean": 0.62, "standard_deviation": 0.23, "sites": 5}, "below_conduction_edge_in_hse06_ev": {"mean": 1.71, "standard_deviation": 0.2, "sites": 5}, "above_valence_edge_by_site_in_hse06_ev": [0.76, null, 0.91, 0.58, 0.31, 0.55], "notes_on_hse06": ["At 1 of the 6 sites there is no value, as a carrier lay away from the defect, the orbital nearest the gap wasn't the defect's, the changed state wasn't found on it, or a calculation failed. Any mean leaves such sites out."]}, {"from_charge": "−3", "to_charge": "−2", "above_valence_edge_in_hse06_ev": {"mean": 3.0, "standard_deviation": 0.1, "sites": 3}, "below_conduction_edge_in_hse06_ev": {"mean": -0.72, "standard_deviation": 0.07, "sites": 3}, "above_valence_edge_by_site_in_hse06_ev": [null, 2.95, null, null, 2.94, 3.12], "notes_on_hse06": ["At 3 of the 6 sites there is no value, as a carrier lay away from the defect, the orbital nearest the gap wasn't the defect's, the changed state wasn't found on it, or a calculation failed. Any mean leaves such sites out.", "At 3 of the 6 sites it lies within the conduction band."]}], "u_by_charge_in_hse06_ev": {"−2": {"mean": 2.44, "standard_deviation": 0.24, "sites": 3}}, "states_in_hse06": [{"charge": "0", "sites_by_where_its_carriers_lie": null, "sites_where_it_is_the_lowest_of_the_charges_tried_somewhere_in_the_gap": 1, "sites_where_the_lowest_charge_is_unknown_as_one_has_no_energy": 5, "sites_by_unpaired_electrons": null, "sites_by_element_with_most_spin": null, "spin_on_the_added_Cu_where_the_state_has_unpaired_electrons": null, "bonds_of_the_added_Cu": null, "formation_energy_in_r2scan_ev": null}, {"charge": "−1", "sites_by_where_its_carriers_lie": {"on or beside the defect": 6}, "sites_where_it_is_the_lowest_of_the_charges_tried_somewhere_in_the_gap": 1, "sites_where_the_lowest_charge_is_unknown_as_one_has_no_energy": 5, "sites_by_unpaired_electrons": {"0": 4, "2": 2}, "sites_by_element_with_most_spin": {"Cu": 1, "O": 1}, "spin_on_the_added_Cu_where_the_state_has_unpaired_electrons": {"mean": 0.92, "standard_deviation": 0.25, "sites": 2}, "bonds_of_the_added_Cu": {"O": {"mean_number": 4.5, "mean_length_angstrom": 1.92}}, "formation_energy_in_r2scan_ev": {"mean": 5.57, "standard_deviation": 0.46, "sites": 6}}, {"charge": "−2", "sites_by_where_its_carriers_lie": {"on or beside the defect": 6}, "sites_where_it_is_the_lowest_of_the_charges_tried_somewhere_in_the_gap": 1, "sites_where_the_lowest_charge_is_unknown_as_one_has_no_energy": 5, "sites_by_unpaired_electrons": {"1": 6}, "sites_by_element_with_most_spin": {"Cu": 6}, "spin_on_the_added_Cu_where_the_state_has_unpaired_electrons": {"mean": 0.76, "standard_deviation": 0.02, "sites": 6}, "bonds_of_the_added_Cu": {"O": {"mean_number": 4.2, "mean_length_angstrom": 1.99}}, "formation_energy_in_r2scan_ev": {"mean": 6.86, "standard_deviation": 0.43, "sites": 6}}, {"charge": "−3", "sites_by_where_its_carriers_lie": {"some spread over the cell": 3, "on or beside the defect": 3}, "sites_where_it_is_the_lowest_of_the_charges_tried_somewhere_in_the_gap": 0, "sites_where_the_lowest_charge_is_unknown_as_one_has_no_energy": 5, "sites_by_unpaired_electrons": {"0": 3}, "bonds_of_the_added_Cu": {"O": {"mean_number": 3.7, "mean_length_angstrom": 2.09}}, "formation_energy_in_r2scan_ev": {"mean": 9.63, "standard_deviation": 0.6, "sites": 5}}], "film": {"cells": 6, "atoms_in_a_cell": {"O": 70, "Sn": 35}, "atoms_of_all_its_cells_by_number_of_bonds_in_r2scan": {"O": {"2": 32, "3": 369, "4": 19}, "Sn": {"5": 31, "6": 161, "7": 18}}, "density_in_r2scan_rvv10_g_per_cm3": 6.65, "static_dielectric_constant_in_r2scan": 14.85, "electronic_dielectric_constant_in_r2scan": 4.44, "gap_in_hse06_ev": 2.31, "gap_in_r2scan_ev": 1.22, "cells_found_to_trap_one_hole_stably_with_nothing_added_in_hse06": "6 of 6", "level_of_that_hole_above_valence_edge_in_hse06_ev": {"mean": 0.95, "standard_deviation": 0.16, "sites": 6}, "cells_found_to_trap_one_electron_stably_with_nothing_added_in_hse06": "0 of 6"}, "run_times": ["a batch of r²SCAN relaxations in our DFT code, 134 runs (105 atoms): 14 to 1,206 s each on 16 vCPUs (AMD EPYC, Intel Xeon).", "a batch of r²SCAN single points in our DFT code, 6 runs (105 atoms): 9 to 14 s each on 16 vCPUs (AMD EPYC).", "a batch of HSE06 relaxations in our DFT code, 44 runs (105 atoms): 77 to 7,127 s each on 16 vCPUs (AMD EPYC).", "a batch of HSE06 single points in our DFT code, 12 runs (105 atoms): 34 to 1,111 s each on 16 vCPUs (AMD EPYC).", "a further HSE06 single point in our DFT code, 6 runs (105 atoms): 447 to 1,414 s each on 8 vCPUs (Intel Xeon).", "a further HSE06 single point in our DFT code, with no result (105 atoms): 3 s on 8 vCPUs (Intel Xeon)."]}